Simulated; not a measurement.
{"formula": "KNpH2F8", "space_group": "P-1", "property": "band gap", "method": {"name": "HSE06, without phonons or spin–orbit coupling", "program": "dft", "known_error": "We have no test on such magnets, and in our tests on four magnetic dioxides of actinides HSE06 missed the measured gap by 0.3 eV on average."}, "notes": ["Spin–orbit coupling, which is left out, splits a partly filled f shell, and may change this gap markedly.", "Coordinates of k are in the reciprocal axes of the conventional cell.", "The remaining notes are on the crystal's structure and ground state.", "A partly filled 5f shell has several states in r²SCAN, and a calculation can end in one that is up to 0.1 eV per atom above the lowest, with another gap and another ranking of the magnetic orders.", "The ground state's moments on neptunium are the spins alone, without the orbital moments that spin–orbit coupling brings. The real moments on neptunium, and their order, may be quite different, or they may vanish.", "r²SCAN puts the filled 5f levels of neptunium too high and the empty ones too low, so the real gap may be much wider than r²SCAN's, as it was by 1.5 to 2 eV in our tests of three dioxides.", "r²SCAN+rVV10 can choose the wrong magnetic order, or give one to a crystal that really has none."], "caution": "The crystal's structure or ground state is in some doubt; see the notes after the results.", "structure": {"cell": {"a": 4.588, "b": 4.82, "c": 8.026, "alpha": 91.04, "beta": 96.57, "gamma": 108.43}, "sites": [["K", "1a", 0, 0, 0], ["Np", "1b", 0, 0, 0.5], ["H", "2i", 0.3376, 0.5469, 0.8257], ["F", "2i", 0.1987, 0.2341, 0.3101], ["F", "2i", 0.2615, 0.2688, 0.719], ["F", "2i", 0.2774, 0.7443, 0.4934], ["F", "2i", 0.3607, 0.6978, 0.9115]], "relaxed_in": "r²SCAN+rVV10", "starting_structure": "a calculated one from the Alexandria database"}, "values": {"band_gap_eV": 3.66, "gap_type": "direct", "valence_top_at": "zone-boundary point k = (0, 0, 0.5)", "conduction_bottom_at": "zone-boundary point k = (0, 0, 0.5)", "least_direct_gap_eV": 3.66, "band_gap_with_spin_orbit_eV": null}, "ground_state": {"method": "r²SCAN+rVV10", "program": "dft", "energy_above_hull_meV_per_atom": 29, "band_gap_eV": 1.35, "band_gap_with_spin_orbit_eV": 1.18, "magnetic_order": "ferromagnetic", "kind_of_order_is_decided_in_this_method": false}, "notes_on_the_results": {"notes": ["Both edges belong to the majority spin.", "HSE06 with spin–orbit coupling isn't set up here for magnets. The change that the coupling makes in r²SCAN+rVV10 would leave a gap of 3.50 eV, but what it does to this partly filled shell there needn't hold in HSE06.", "The remaining notes are on the crystal's structure and ground state.", "The magnetic order is undecided, since the lowest states are too close to rank with confidence."]}, "run_times": {"this_property": ["HSE06 single point with band energies, 2 runs (12 atoms, 48 k-points, bands at 4 k-points, spin-polarised): 2.4 to 2.9 min each on 16 vCPUs.", "PBEsol+U single point, 2 runs (12 atoms, 18 k-points, spin-polarised): 10 to 74 s each on 4 vCPUs (Intel Xeon).", "PBEsol+U search for the lowest filling of the orbitals (12 atoms, 18 k-points, spin-polarised, light settings): 88 s on 4 vCPUs (Intel Xeon).", "Together these used 95 vCPU-minutes."]}}